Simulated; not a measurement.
{"formula": "EuS", "space_group": "Fm-3m", "property": "relaxed structure and ground state", "method": {"name": "r²SCAN", "program": "dft", "in_general": "The crystal is relaxed with density functional theory in a plane-wave PAW code, using r²SCAN, a meta-GGA functional, with spin. DFT starts from a learned potential's guess (PET-MAD or PET-OMat) where that lies near the starting structure, and from the starting structure too where the guess goes far. A few collinear magnetic orders are tried wherever a moment survives, and the relaxation keeps the starting symmetry unless such an order lowers it. All this is at 0 K, for perfectly ordered crystals, without zero-point energy, spin–orbit coupling, a Hubbard U or long-range dispersion forces.", "caveats": ["r²SCAN can make the volume of a compound of divalent Eu 5% too small. It also binds trivalent Eu too weakly, by about 0.6 eV for each Eu atom beyond its usual error, in our test against measurement.", "The ground state's runs didn't search the filling of the open d or f shell, so a state of lower energy, perhaps with a gap, may have been missed."]}, "notes": ["r²SCAN can make the volume of a compound of divalent Eu 5% too small. It also binds trivalent Eu too weakly, by about 0.6 eV for each Eu atom beyond its usual error, in our test against measurement."], "structure": {"cell": {"a": 5.874}, "sites": [["Eu", "4a", 0, 0, 0], ["S", "4b", 0.5, 0.5, 0.5]], "relaxed_in": "r²SCAN", "starting_structure": "a measured one from the Crystallography Open Database", "before_relaxation": {"space_group": "Fm-3m", "cell": {"a": 5.969}, "sites": [["Eu", "4a", 0, 0, 0], ["S", "4b", 0.5, 0.5, 0.5]]}}, "values": {"volume_Å3_per_atom": 25.33, "density_g_per_cm3": 6.03, "formation_energy_eV_per_atom": -2.456, "cohesive_energy_eV_per_atom": 5.02, "band_gap_eV": 0.0, "magnetic_order": "ferromagnetic", "net_spin_moment_μB_per_formula_unit": 7.0, "largest_atomic_spin_moment_μB": 6.79}, "measured": ["Measured at an unlisted temperature: a = 5.969 Å (Nowacki, Zeitschrift für Kristallographie, 1938; COD 8104348). Cells that old were often given in kX units, and so may be 0.2% too short. The relaxed volume is 4.7% smaller."], "notes_on_the_results": {"notes": ["Relaxed EuS: space group Fm-3m, 2 atoms in the primitive cell, 25.33 Å³ per atom, 6.03 g/cm³", "Neighbours: Eu has 6 S at 2.94 Å [EuS₆ octahedron]. S has 6 Eu at 2.94 Å.", "Formation energy: −2.456 eV per atom, from distorted bcc Eu (space group Cmme, antiferromagnetic in r²SCAN) and orthorhombic S₈ (space group Fddd).", "Magnetism: ferromagnetic, with a net moment of 7.00 μB per formula unit (μ₀M = 1.610 T). The pairs that S bridges at over 140° are Eu–S–Eu at 5.87 Å (180°). The moments within atomic spheres, whose radii are about 0.4 of each atom's shortest bond and so grow with it, are Eu 6.79, S −0.07 μB.", "This is the lowest state found from five collinear starts. On the structure relaxed from parallel spins, rougher runs with fewer k-points give the states these energies in meV per Eu, by the share of Eu–Eu pairs that are opposed: parallel, 0; 1/4 at 4.15 Å and half at 5.87 Å, +14.7; 2/3 at 4.15 Å and none at 5.87 Å, +27; half at 4.15 Å and all at 5.87 Å, +28. With each relaxed and with the full k-points, the best other state of short period lies 27 meV per Eu higher. An order that turns over less often, as with two layers up and two down, or unevenly, as with one spin in four, lies closer to parallel spins, at +14.6 meV per Eu with the full k-points, but isn't counted as the best other state. The list leaves out further states, from +32 up.", "Band gap (r²SCAN): none, as the valence and conduction bands overlap, by at least 0.17 eV. The density of states at the Fermi level, averaged over about 0.1 eV, is 0.33 per eV per atom. Its spin polarisation is 87%, in favour of the majority spin. It isn't a half-metal: the minority spin has a gap of 2.78 eV, but the Fermi level lies 0.07 eV above it. But r²SCAN puts europium's filled 4f states too high, which often closes a gap, and makes what is said of the two spins unreliable. The electrons here nearly fill whole bands, so the real crystal may well be a semiconductor."], "on_the_method": {"caveats": ["The density of states at the Fermi level, averaged over about 0.1 eV, is 0.33 per eV per atom. Its spin polarisation is 87%, in favour of the majority spin. It isn't a half-metal: the minority spin has a gap of 2.78 eV, but the Fermi level lies 0.07 eV above it. But r²SCAN puts europium's filled 4f states too high, which often closes a gap, and makes what is said of the two spins unreliable."]}}, "run_times": {"this_calculation": ["r²SCAN single point, 7 runs (spin-polarised): from 10 s (2 atoms, 6×6×6 k-mesh) to 64 s (8 atoms, 432 k-points, light settings) on 4 vCPUs (Intel Xeon), summing to 3.4 min.", "r²SCAN single point (8 atoms, 1,024 k-points, spin-polarised): 39 s on 16 vCPUs (Intel Xeon).", "r²SCAN relaxation, 2 runs (2 atoms, spin-polarised): 59 s (12×12×12 k-mesh, 5 steps) and 78 s (16×16×16 k-mesh, 4 steps) on 4 vCPUs (Intel Xeon).", "r²SCAN relaxation (4 atoms, 2,048 k-points, spin-polarised, 4 steps): 58 s on 16 vCPUs (Intel Xeon).", "r²SCAN single point with band energies, 2 runs (2 atoms, 16×16×16 k-mesh, spin-polarised): 12 s (bands at 5 k-points) and 13 s (bands at 145 k-points) on 4 vCPUs (Intel Xeon).", "Together these used 50 vCPU-minutes."]}}